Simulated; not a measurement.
{"material": "amorphous Si₆₅N₁₈O₉C₈ at 2.671 g/cm³", "nominal_atomic_percent": {"C": 8.0, "N": 18.0, "O": 9.0, "Si": 65.0}, "how_its_cells_were_made": "Learned potentials (NEPs) cooled 6 melts of about 100 atoms (starting temperature 3500 to 4500 K) at 8.1 to 39 K/ps, at the stated density. Of several coolings of each, the amorphous one of lowest energy was annealed by the learned potential PET-MAD. The amorphous ones were 3 from NEP89 and 3 from the NEP fitted to PBEsol. VASP, in r²SCAN+rVV10 without spin, then relaxed each glass's atoms at 0 K. Springs hindered gas molecules from forming while it was hot, and O from bonding to C or H. The density is an input. So fast a quench leaves far more dangling bonds than a real film has, and the composition may really crystallise or unmix.", "cell": "Number 1 of 6. One cell's values scatter about the glass's.", "atoms_in_the_cell": {"C": 8, "N": 18, "O": 9, "Si": 65}, "structure": {"method": "A learned potential's quench, last relaxed in r²SCAN+rVV10 by our DFT code.", "cubic_cell_side_angstrom": 11.295, "positions_angstrom": {"C": [[3.64, 7.43, 0.22], [7.53, 0.61, 2.71], [5.97, 7.27, 5.31], [3.14, 11.03, 3.03], [0.7, 5.77, 0.12], [7.78, 8.7, 3.34], [5.42, 9.43, 1.71], [0.54, 9.46, 3.37]], "N": [[4.96, 1.05, 1.23], [9.7, 10.12, 1.51], [6.36, 3.45, 2.31], [4.35, 2.99, 6.46], [0.94, 8.85, 0.68], [5.59, 6.46, 2.51], [3.77, 4.2, 1.88], [2.11, 6.34, 9.31], [10.2, 7.47, 1.89], [0.96, 3.77, 9.31], [3.12, 7.95, 3.02], [3.5, 0.46, 5.95], [5.03, 1.74, 3.96], [2.66, 1.83, 8.35], [9.23, 1.32, 0.26], [10.9, 5.87, 8.22], [5.44, 10.24, 4.48], [5.15, 4.58, 4.44]], "O": [[5.16, 0.85, 8.09], [7.41, 10.76, 0.2], [2.56, 9.36, 5.26], [10.26, 7.86, 10.44], [0.89, 1.19, 3.95], [0.81, 0.29, 1.49], [7.79, 8.26, 0.62], [2.09, 8.97, 9.56], [3.2, 10.34, 0.25]], "Si": [[2.57, 10.42, 6.53], [11.14, 7.45, 7.46], [3.59, 4.47, 7.05], [7.68, 8.3, 8.24], [6.0, 1.76, 2.49], [8.88, 8.59, 1.81], [6.59, 9.36, 0.24], [10.04, 10.96, 8.56], [2.39, 9.42, 3.63], [5.44, 2.98, 5.12], [1.74, 3.26, 7.86], [0.39, 4.19, 1.22], [11.27, 7.64, 3.33], [8.68, 9.11, 4.96], [10.92, 1.38, 4.98], [3.97, 1.51, 7.23], [4.08, 9.02, 7.69], [4.47, 7.74, 1.93], [9.03, 3.06, 8.86], [1.82, 1.01, 2.62], [5.78, 8.97, 9.4], [9.83, 8.62, 9.03], [6.3, 1.58, 9.17], [6.89, 7.02, 3.67], [4.28, 0.26, 4.42], [7.52, 10.05, 6.74], [1.85, 4.42, 4.52], [8.55, 0.09, 1.2], [7.99, 2.41, 10.89], [2.61, 5.97, 10.96], [4.18, 10.79, 1.51], [11.19, 7.45, 0.43], [0.23, 10.98, 6.73], [2.46, 8.93, 11.14], [10.07, 7.24, 5.29], [9.56, 3.91, 2.55], [8.77, 5.57, 4.12], [4.8, 1.79, 10.96], [2.15, 7.77, 8.34], [2.3, 3.43, 2.47], [0.27, 3.42, 5.99], [8.76, 1.78, 3.84], [8.19, 4.74, 6.19], [4.11, 4.12, 0.12], [10.23, 1.38, 10.14], [10.09, 4.53, 7.45], [7.63, 2.49, 5.8], [4.6, 5.98, 5.32], [5.1, 6.97, 10.27], [8.12, 0.97, 7.68], [6.82, 6.53, 6.89], [0.72, 2.69, 10.67], [6.75, 3.86, 8.92], [0.65, 5.44, 9.52], [5.2, 4.71, 2.73], [10.78, 9.92, 4.81], [2.71, 1.62, 10.08], [7.63, 3.99, 1.21], [6.31, 5.1, 10.93], [5.62, 9.08, 5.82], [2.39, 6.36, 5.9], [6.55, 10.09, 3.14], [5.22, 5.55, 8.3], [0.14, 10.08, 1.68], [2.02, 6.63, 3.6]]}}, "density": {"method": "It's an input.", "g_per_cm3": 2.67}, "pressure": {"method": "The static pressure at that density, in r²SCAN+rVV10 by our DFT code.", "known_error": "It was within 1.5 GPa of VASP's in 19 films. It depends on the quench, and isn't a prediction of a deposited film's stress.", "gpa": -0.9}, "thermal_conductivity": {"method": "Calculated by the harmonic theory of Allen and Feldman, in r²SCAN+rVV10 without spin, by our plane-wave PAW DFT code. That relaxed the cell's atoms again at its volume, to 0.003 eV/Å, and found its force constants by perturbation theory, at 500 eV and the k-point (¼, ¼, ¼). They were interpolated to 4×4×4 wavevectors. The long-ranged forces of the Born charges are left out in this cell, where the filled and empty levels at that k-point, which may be a defect's, lie within 0.5 eV, and the levels there are smeared by 0.05 eV. A mode's diffusivity sums its couplings to the others by the heat flux, and we gave that sum's delta function a Gaussian's standard deviation of 1.3 meV, which is four spacings of the lower half of the modes. The modes have Bose–Einstein statistics, and the structure is frozen at every temperature. Anharmonicity, the long free paths of sound waves, any electrons' heat and a film's interfaces are left out.", "known_error": "It failed its check, and can read far too low. For 17 films of silicon nitride, silicon and carbon at room temperature, it gave a median 0.7 of the measured value, and 0.4 to 1.0 for eight in ten. It told them apart no better than one constant does. Hydrogenated silicon came out at a third of the measured value, and a bulk diamond-like carbon at under a tenth. Three carbon films read 0.8 to 1.5 at room temperature, and 0.4 to 0.9 at 100 K.", "cautions": ["Some of these results are doubtful; see the notes after them."], "at_300_k_w_per_m_k": 0.839, "along_x_y_and_z_at_300_k_w_per_m_k": [0.889, 0.792, 0.837], "by_temperature_w_per_m_k": {"100 K": 0.419, "150 K": 0.601, "200 K": 0.717, "250 K": 0.791, "300 K": 0.839, "400 K": 0.896, "500 K": 0.926, "600 K": 0.944}, "notes_on_the_results": {"cautions": ["In this cell, halving or doubling the Gaussian changes the value at 100 K by 14%."]}}, "run_times": ["r²SCAN+rVV10 relaxation, perturbation theory and Allen–Feldman sums in our DFT code (100 atoms): 563 s on 16 vCPUs (AMD EPYC)."]}